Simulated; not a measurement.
{"formula": "K2NHS2O6", "space_group": "C2/c", "property": "effective masses", "method": {"name": "r²SCAN without spin–orbit coupling or phonons, as the bare bands' conductivity masses, averaged over each edge's carriers at 300 K", "program": "The DFT code and BoltzTraP2 26.3.1", "known_error": "We have no test on bands as narrow as its holes', whose masses depend strongly on the functional, and whose real carriers often hop as small polarons, while in our tests the electrons' masses of 12 semiconductors were 8% off HSE06's."}, "notes": ["A carrier's mass is the harmonic mean over directions.", "The distance to the next band is the least at one k-point, among the states within 0.1 eV of the edge.", "A density-of-states mass gives the effective density of states at 300 K, and can lie under the conductivity mass where a band isn't parabolic.", "Coordinates of k are in the reciprocal axes of the conventional cell.", "The remaining notes are on the crystal's structure and ground state.", "A real form can lie above another if it is made at high pressure or temperature. DFT can also misrank two forms, as r²SCAN puts rutile above anatase, and hcp Co above bcc.", "The gap in r²SCAN is typically 20 to 30% too narrow, by our tests."], "structure": {"cell": {"a": 12.408, "b": 7.608, "c": 7.069, "beta": 89.83}, "sites": [["K", "8f", 0.1568, 0.1355, 0.3615], ["N", "4e", 0, 0.5797, 0.25], ["H", "4e", 0, 0.4467, 0.25], ["S", "8f", 0.0996, 0.3245, 0.8674], ["O", "8f", 0.0536, 0.2351, 0.032], ["O", "8f", 0.1481, 0.1983, 0.7369], ["O", "8f", 0.1694, 0.4714, 0.9136]], "relaxed_in": "r²SCAN", "starting_structure": "a measured one from the Crystallography Open Database"}, "values": {"electron_mass_mₑ": 0.56, "electron_masses_by_direction_mₑ": {"at 21° from [101]": 0.54, "along b": 0.57, "at 9° from [10−1]": 0.58}, "electron_density_of_states_mass_mₑ": 0.55, "effective_density_of_conduction_states_at_300_K_per_cm3": 1e+19, "conduction_bottom_at": "Γ", "distance_to_the_next_conduction_band_eV": 1.2, "hole_mass_mₑ": 18, "hole_masses_by_direction_mₑ": {"at 2° from c": 11, "at 2° from the normal to the bc plane": 16, "along b": 46}, "hole_density_of_states_mass_mₑ": 13, "effective_density_of_valence_states_at_300_K_per_cm3": 1.1e+21, "valence_top_at": "zone-boundary point k = (1, 0, 0)", "distance_to_the_next_valence_band_eV": 0.0}, "ground_state": {"method": "r²SCAN", "program": "dft", "energy_above_hull_meV_per_atom": 55, "magnetic_order": "none"}, "notes_on_the_results": {"notes": ["The remaining notes are on the crystal's structure and ground state.", "Another structure of this formula, one from the Materials Project in space group Cc, lies 7 meV per atom below the crystal."]}, "run_times": {"this_property": ["r²SCAN single point with band energies, 5 runs (24 atoms, 30 k-points): from 14 s (bands at 53 k-points) to 34 s (bands at 320 k-points) on 16 vCPUs (AMD EPYC), summing to 1.8 min.", "BoltzTraP2, band interpolation and Boltzmann transport (24 atoms, 5 bands, 336 irreducible k-points): 4 s on 4 vCPUs (Intel Xeon).", "Together these used 29 vCPU-minutes."]}}